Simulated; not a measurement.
{"formula": "C4H12N2O8SeU", "space_group": "C2/m", "property": "orbital make-up of the electronic states", "method": {"name": "r²SCAN+rVV10, with Löwdin's projections of the states", "program": "our DFT code", "known_error": "In our tests on 61 crystals, our DFT code and VASP agreed within 0.05 eV on a centre and 1 point on a share nine times in ten, but another choice of orbitals often changes a share by 10 to 60% of itself, and typically moves a centre by 0.1 eV, or by 0.3 for an early metal's d and 0.7 for a metal's p."}, "notes": ["Our DFT code projects the states on free atoms' orbitals, made orthogonal by Löwdin's method, and our own script averages over energy, so counts and shares are approximate.", "A shell's centre is the mean energy of the middle 80% of its filled states, over all its element's atoms, and its marks are the means around their 10% and 90% points. Its count includes its share of the bonds, so a formally empty shell has one too.", "What a shell has below the lowest energy that is counted, as in the 2s bands of N, O and F, is left out, so its count can be short.", "Energies are from the valence-band top, and states are counted down to −12 eV. A shell may have gaps between its marks, so its centre is a mean and needn't be a level. Weight in a distant band can pull a mark far out, and the centre too.", "In reality the 5f states of U are much changed by spin–orbit coupling and by correlation, which are left out, so their figures are only a rough guide.", "The shares of the highest filled and the lowest empty state are means over any states that are degenerate with them. Those within 0.3 eV can differ, since a flatter band nearby can outweigh that state.", "The rest of the states lies in shells that aren't named, such as most elements' outer s, or in no orbital, as between the atoms. Most metals' empty p shells aren't projected on, so their neighbours' counts and shares take in part of that weight.", "The d shell of U is wide enough to take in part of the neighbours' states, so its weight in the filled states can be too high.", "These states are calculated without spin–orbit coupling, which would split Se 4p.", "The remaining notes are on the crystal's structure and ground state.", "The gap in r²SCAN+rVV10 is typically 20 to 30% too narrow, by our tests.", "With spin–orbit coupling a gap in r²SCAN+rVV10 is usually too narrow, so it needn't be nearer the real one than the gap without."], "structure": {"cell": {"a": 21.417, "b": 7.088, "c": 7.839, "beta": 95.9}, "sites": [["N", "4i", 0.0158, 0, 0.1994], ["N", "4i", 0.3839, 0, 0.1835], ["H", "4i", 0.3987, 0, 0.9206], ["H", "4i", 0.392, 0, 0.4549], ["H", "8j", 0.0481, 0.3735, 0.6402], ["H", "8j", 0.0449, 0.3731, 0.9406], ["H", "8j", 0.1264, 0.204, 0.82], ["H", "8j", 0.1837, 0.3293, 0.9568], ["H", "8j", 0.1871, 0.3326, 0.7294], ["U", "4i", 0.1514, 0, 0.3248], ["C", "4i", 0.4265, 0, 0.0448], ["C", "4i", 0.4229, 0, 0.3531], ["C", "8j", 0.1565, 0.3277, 0.8316], ["O", "4i", 0.04, 0, 0.8508], ["O", "4i", 0.1263, 0, 0.5353], ["O", "4i", 0.1771, 0, 0.1149], ["O", "4i", 0.2533, 0, 0.4483], ["O", "8j", 0.0466, 0.1522, 0.2268], ["O", "8j", 0.167, 0.3194, 0.3348], ["Se", "4i", 0.2815, 0, 0.6597]], "relaxed_in": "r²SCAN+rVV10", "starting_structure": "a measured one from the Crystallography Open Database"}, "values": {"filled_shells": {"N 2p": {"electrons_per_atom": 2.1, "centre_eV": -6.52, "lower_mark_eV": -8.2, "upper_mark_eV": -3.4}, "H 1s": {"electrons_per_atom": 0.6, "centre_eV": -4.54, "lower_mark_eV": -8.3, "upper_mark_eV": -3.3}, "U 6d": {"electrons_per_atom": 1.7, "centre_eV": -3.26, "lower_mark_eV": -6.8, "upper_mark_eV": -1.8}, "U 5f": {"electrons_per_atom": 2.6, "centre_eV": -1.56, "lower_mark_eV": -3.8, "upper_mark_eV": -0.3}, "C 2p": {"electrons_per_atom": 3.1, "centre_eV": -4.44, "lower_mark_eV": -6.9, "upper_mark_eV": -3.1}, "O 2p": {"electrons_per_atom": 4.5, "centre_eV": -2.49, "lower_mark_eV": -7.1, "upper_mark_eV": -0.6}, "Se 4p": {"electrons_per_atom": 2.1, "centre_eV": -4.67, "lower_mark_eV": -6.1, "upper_mark_eV": -1.2}}, "shares_within_0.3_eV_of_the_valence_band_top_percent": {"O 2p": 71, "U 5f": 12, "Se 4p": 6, "C 2p": 1, "the rest": 10}, "shares_within_0.3_eV_of_the_conduction_band_bottom_percent": {"U 5f": 94, "O 2p": 3, "Se 4p": 1, "the rest": 1}, "shares_of_the_highest_filled_state_percent": {"O 2p": 62, "U 5f": 18, "Se 4p": 5, "C 2p": 1, "U 6d": 1, "the rest": 12}, "shares_of_the_lowest_empty_state_percent": {"U 5f": 98, "O 2p": 1}}, "ground_state": {"method": "r²SCAN+rVV10", "program": "our DFT code", "energy_above_hull_meV_per_atom": 354, "magnetic_order": "none"}, "notes_on_the_results": {"notes": ["The remaining notes are on the crystal's structure and ground state.", "Its volume ends 6% smaller and its cell's c ends 6% shorter than in the measured structure from which it began. The calculation leaves out thermal and zero-point expansion."]}, "run_times": {"this_property": ["Our DFT code, r²SCAN+rVV10 single point with density of states (56 atoms, 4×4×4 k-mesh, 567-point k-mesh for the density of states): 2.1 min on 16 vCPUs (AMD EPYC)."]}}